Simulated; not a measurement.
{"formula": "BiSbTe", "space_group": "Pnma", "property": "Seebeck coefficient against doping and temperature", "of": {"carriers": "holes"}, "method": {"name": "Boltzmann equation at a constant relaxation time, on r²SCAN's bands with spin–orbit coupling and without rVV10", "program": "The DFT code and BoltzTraP2 26.3.1", "known_error": "In our tests on six undoped semimetals at 300 K, it had the wrong sign in four, and missed the measured coefficients by 9 to 177 μV/K. In later tests with the DFT code on ScAs and WSi₂, whose bands overlap by over 1 eV, it had the right signs, and missed their small coefficients by up to 7 μV/K. Our only test on a doped crystal whose bands overlap by over 0.1 eV in r²SCAN was Cu₃SbSe₄, which is really a semiconductor, and there it missed measured coefficients by up to 340 μV/K."}, "notes": ["BoltzTraP2 interpolated the bands from 648 k-points that symmetry leaves distinct, and misses further points near the edges by about 3 meV.", "Each mass is that of one parabolic band with as many holes and the same conductivity or Seebeck coefficient. Those are of the holes alone, and count the undoped crystal's own among them.", "The values without an axis are for grains of all orientations side by side.", "While one sign of carrier conducts, the coefficient depends on how the relaxation time changes with energy, and not on its length. The second set of values has scattering in proportion to the density of states, which in doped crystals missed measurements by more, nearly always falling short, and sometimes had the wrong sign. Among undoped semimetals it had the measured sign in CoSi, NbP, NbAs, TaAs and ScAs, but on r²SCAN's bands not in Fe₂VAl.", "Doping only moves the Fermi level in the static crystal's bands, which is crude at 10²¹ per cm³. Phonon drag and polarons are left out, and whether the crystal can be so doped or so heated isn't calculated."], "caution": "Some of these results are doubtful; see the notes after them.", "values": {"net_doping_per_cm3": [1e+18, 1e+19, 1e+20, 1e+21], "seebeck_coefficient_microvolt_per_K": {"300 K": [-5, -1, 39, 23], "600 K": [-21, -17, 16, 45], "900 K": [-40, -38, -14, 57]}, "seebeck_coefficient_with_scattering_by_density_of_states_microvolt_per_K": {"300 K": [-5, -4, 2, 9], "600 K": [-17, -16, -8, 12], "900 K": [-24, -24, -18, 7]}, "seebeck_coefficient_by_axis_microvolt_per_K": {"a": {"300 K": [-68, -66, -33, 13], "600 K": [-103, -102, -88, 12], "900 K": [-131, -131, -125, -8]}, "b": {"300 K": [29, 33, 58, 26], "600 K": [21, 24, 53, 46], "900 K": [3, 6, 29, 59]}, "c": {"300 K": [47, 52, 85, 20], "600 K": [47, 51, 80, 60], "900 K": [30, 33, 58, 96]}}, "conductivity_over_relaxation_time_1e18_per_ohm_m_s": {"300 K": [13, 13, 14, 40], "600 K": [18, 18, 19, 40], "900 K": [25, 25, 25, 39]}, "conductivity_over_relaxation_time_by_axis_1e18_per_ohm_m_s": {"a": {"300 K": [14, 14, 10, 12], "600 K": [20, 19, 16, 13], "900 K": [26, 26, 22, 14]}, "b": {"300 K": [21, 21, 28, 90], "600 K": [30, 30, 34, 88], "900 K": [42, 42, 43, 84]}, "c": {"300 K": [3.3, 3.4, 5.0, 17], "600 K": [5.4, 5.5, 6.5, 19], "900 K": [8.0, 8.0, 8.6, 20]}}, "undoped_seebeck_coefficient_microvolt_per_K": {"300 K": -6, "600 K": -21, "900 K": -41}, "undoped_seebeck_coefficient_with_scattering_by_density_of_states_microvolt_per_K": {"300 K": -5, "600 K": -17, "900 K": -24}, "undoped_seebeck_coefficient_by_axis_microvolt_per_K": {"a": {"300 K": -68, "600 K": -104, "900 K": -131}, "b": {"300 K": 29, "600 K": 20, "900 K": 3}, "c": {"300 K": 46, "600 K": 46, "900 K": 29}}, "undoped_conductivity_over_relaxation_time_1e18_per_ohm_m_s": {"300 K": 13, "600 K": 18, "900 K": 25}, "undoped_conductivity_over_relaxation_time_by_axis_1e18_per_ohm_m_s": {"a": {"300 K": 14, "600 K": 20, "900 K": 26}, "b": {"300 K": 21, "600 K": 30, "900 K": 42}, "c": {"300 K": 3.3, "600 K": 5.4, "900 K": 8.0}}, "undoped_carriers_of_each_sign_per_cm3": {"300 K": 5.9e+19, "600 K": 1.1e+20, "900 K": 1.8e+20}, "fermi_level_below_the_valence_band_top_eV": {"300 K": [0.09, 0.09, 0.13, 0.35], "600 K": [0.09, 0.09, 0.12, 0.34], "900 K": [0.09, 0.09, 0.12, 0.32]}, "conductivity_mass_in_electron_masses": {"300 K": [0.25, 0.25, 0.28, 0.71], "600 K": [0.34, 0.34, 0.37, 0.71], "900 K": [0.45, 0.45, 0.47, 0.75]}, "seebeck_mass_in_electron_masses": {"300 K": [0.63, 0.63, 0.73, 0.78], "600 K": [0.72, 0.72, 0.74, 0.78], "900 K": [0.76, 0.76, 0.77, 0.81]}, "highest_power_factor_over_relaxation_time_1e10_W_per_m_K2_s": {"300 K": 5.0, "600 K": 8.1, "900 K": 13}, "doping_at_that_power_factor_per_cm3": {"300 K": 2e+20, "600 K": 6e+20, "900 K": 1e+21}, "seebeck_coefficient_at_that_power_factor_microvolt_per_K": {"300 K": 49, "600 K": 52, "900 K": 57}, "overlap_of_these_bands_eV": 0.15}, "structure": {"cell": {"a": 8.396, "b": 4.266, "c": 11.088}, "sites": [["Bi", "4c", 0.1492, 0.25, 0.2235], ["Sb", "4c", 0.1145, 0.25, 0.4924], ["Te", "4c", 0.085, 0.25, 0.8487]], "relaxed_in": "r²SCAN+rVV10", "starting_structure": "a calculated one from the Alexandria database"}, "ground_state": {"method": "r²SCAN+rVV10", "program": "dft", "energy_above_hull_meV_per_atom": 64, "magnetic_order": "none"}, "notes_on_the_results": {"notes": ["The undoped crystal's own electrons and holes change the coefficient by 10 μV/K or more up to 10²⁰ per cm³ at 300 K, up to 10²⁰ at 600 K and up to 10²¹ at 900 K, and the second set's often at heavier doping and lower temperature too. Those values, of which some even have their sign reversed, hang on the overlap, and on giving electrons and holes the same relaxation time. r²SCAN can close a real gap. HSE06 gives these bands no gap.", "The bands have an overlap of 0.15 eV, against a gap or overlap of under 0.05 eV without spin–orbit coupling. A narrow gap or an overlap can change much with the method, and these results with it.", "Within 0.3 eV of their top, the valence bands have maxima at the zone-boundary point k = (0.5, 0, 0.5) (one valley, shared by 2 bands) and at a point near k = (0, 0.05, 0) (2 valleys, 0.12 eV lower). Here k is in the reciprocal axes of the conventional cell. Valleys with a barrier of under 15 meV between them count as one.", "If the real crystal has a gap, even HSE06 may leave it too narrow or closed, since the structure was relaxed without one, which can move the bonds that set it.", "The undoped values hang on the overlap, and the coefficient above all on the assumption that electrons and holes have the same relaxation time.", "The highest power factor is sought among the dopings of 10¹⁷ to 10²¹ per cm³ that give the coefficient the carriers' own sign, and leave the Fermi level within 0.5 eV of the overlap. At 900 K it is still rising at one of those limits. At 300, 600 and 900 K its coefficient is under 100 μV/K in size, so the carriers' own conduction of heat would leave a poor thermoelectric.", "The remaining notes are on the crystal's structure and ground state.", "The ground state's bands, in r²SCAN+rVV10, touch or overlap only slightly, and that functional can close a real gap.", "Spin–orbit coupling takes the ground state's density of states at the Fermi level from 0.02 to 0.05 per eV per atom."]}, "run_times": {"this_property": ["r²SCAN single point (12 atoms, 30 k-points): 11 s on 4 vCPUs (Intel Xeon 6975P-C).", "r²SCAN single point (12 atoms, 240 k-points): 10 s on 16 vCPUs (AMD EPYC).", "r²SCAN single point with band energies, 3 runs (12 atoms, 120 k-points): from 8 s (bands at 28 k-points) to 31 s (bands at 357 k-points) on 16 vCPUs (AMD EPYC), summing to 55 s.", "r²SCAN single point with band energies (12 atoms, 120 k-points, bands at 17 k-points): 21 s on 4 vCPUs (AMD EPYC).", "r²SCAN+SOC single point with band energies, 6 runs (12 atoms, 144 k-points): from 46 s (bands at 30 k-points) to 1.9 min (bands at 140 k-points) on 16 vCPUs (AMD EPYC), summing to 9.5 min.", "BoltzTraP2, band interpolation and Boltzmann transport (12 atoms, 11 bands, 648 irreducible k-points): 14 s on 4 vCPUs (AMD EPYC).", "BoltzTraP2, band interpolation and search for valleys (12 atoms, 11 bands, 648 irreducible k-points): 12 s on 4 vCPUs (AMD EPYC).", "Together these used 2.9 vCPU-hours."]}}